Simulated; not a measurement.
{"formula": "CaIn2Bi2", "space_group": "P6_3/mmc", "property": "electron–phonon coupling and superconductivity", "method": {"name": "An attempt at harmonic phonons and their coupling to the electrons by linear response in r²SCAN, without spin–orbit coupling, and then at the isotropic Eliashberg equations, with an assumed μ* of 0.13, the conventional value (arXiv:cond-mat/9604124), which we take at the phonons' root mean square energy", "program": "dft"}, "notes": ["Spin–orbit coupling is left out, which may matter with Bi.", "The second relaxation and the linear response have no dispersion forces."], "caution": "Some of these results are doubtful; see the notes after them.", "values": {"electron_phonon_coupling_lambda": null, "superconducting_temperature_K": null}, "structure": {"cell": {"a": 4.577, "c": 18.593}, "sites": [["Ca", "2a", 0, 0, 0], ["In", "4f", "1/3", "2/3", 0.1747], ["Bi", "4f", "1/3", "2/3", 0.6044]], "relaxed_in": "r²SCAN+rVV10", "starting_structure": "a calculated one, made by putting other elements into a structure from the Materials Project or the Crystallography Open Database and relaxing it with the learned potential PET-OMat"}, "ground_state": {"method": "r²SCAN+rVV10", "program": "dft", "energy_above_hull_meV_per_atom": 3, "magnetic_order": "none"}, "notes_on_the_results": {"notes": ["No value is given. It is a semimetal or a poor metal, with a plasma energy of 1.3 eV in r²SCAN, whose few carriers depend too much on the functional and the mesh.", "The run's numbers follow all the same. They may be far off.", "The DFT code relaxed the crystal again in r²SCAN, where its volume is 1.9% larger. Linear response gave its harmonic phonons and their coupling to the electrons, on a mesh that stands for a supercell 14 Å wide. The electrons' smearing of 0.4 eV, with which the phonons were calculated, can hide a weak charge-density wave. For the sums over the Fermi surface, the phonons and their coupling were interpolated onto a much denser mesh.", "Coupling: λ = 0.16, with 0.05 states per eV per atom at r²SCAN's Fermi level. The phonons that couple have a logarithmic mean of 4.0 meV and a root mean square of 8.0 meV, so λ⟨ω²⟩ = 10 meV². That product goes inversely as the mass of the atoms that move, so it weighs light atoms most, and compares the strength of scattering only between crystals of like masses. The highest phonon is 22.5 meV.", "Phonons under 3.0 meV give half of λ. Phonons this soft may be real, or too soft. In our test, r²SCAN gave Cd such phonons, and over twice its measured λ. By wavevector, the 11% of the zone that couples most strongly gives half. The three lowest of the 30 branches give 68%. By the atoms that move, Ca gives 0.02, In gives 0.07 and Bi gives 0.08.", "Transition: the isotropic Eliashberg equations give none down to 0.1 K with an assumed repulsion of μ* = 0.13, or even 0.10.", "The coupling makes the electrons 1 + λ = 1.16 times as heavy, and with that their heat capacity over the temperature is γ = 0.75 mJ/(mol K²) per formula unit. The bands alone give a plasma energy of E = 1.3 eV and a Fermi speed of v = 0.62 × 10⁶ m/s, in the mean over directions. With no isotropic transition, no gap, penetration depth or coherence length is given.", "With an eighth of the points on the mesh for the Fermi surface, λ comes out 8% lower. That is usually mostly the coarser mesh's own error, and no error bar. The full mesh's density of states is within 3% of the converged one. The phonons' own mesh wasn't refined. The phonons were calculated directly at none of the wavevectors that would double the primitive cell, so an instability there could be missed. Correcting the interpolated phonons on a finer mesh of k-points moves λ by an estimated 15%, so it is rougher than usual.", "The remaining notes are on the crystal's structure and ground state.", "Spin–orbit coupling takes the ground state's density of states at the Fermi level from 0.05 to 0.10 per eV per atom."], "on_the_method": {"known_error": "In our tests on 39 superconductors it gave 0.3 to 5.5 times the measured transition temperature, and typically 1.3 times, on 20 its λ was typically 1.5 times the value inferred from experiment, and a few metals that hardly superconduct, or don't, got transitions of up to 12 K. Those runs had passed the checks that this one failed."}}, "run_times": {"this_property": ["r²SCAN single point, 2 runs (10 atoms): 12 s (50 k-points) and 26 s (363 k-points) on 4 vCPUs (Intel Xeon).", "r²SCAN relaxation (10 atoms, 98 k-points, 6 steps): 28 s on 4 vCPUs (Intel Xeon).", "r²SCAN relaxation (10 atoms, 128 k-points, 4 steps): 8 s on 16 vCPUs (Intel Xeon).", "r²SCAN DFPT electron–phonon coupling with its ground state, Boltzmann resistivity and Eliashberg equations (10 atoms, 72 k-points, 9-point q-mesh, 1,944-point fine k- and q-mesh): 31 min on 60 vCPUs (Intel Xeon).", "Together these used 31 vCPU-hours."]}}